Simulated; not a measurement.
{"formula": "LaRhPdSbAs", "space_group": "P4/nmm", "property": "orbital make-up of the electronic states", "method": {"name": "r²SCAN, with Löwdin's projections of the states", "program": "our DFT code", "known_error": "In our tests on 61 crystals, our DFT code and VASP agreed within 0.05 eV on a centre and 1 point on a share nine times in ten, but another choice of orbitals often changes a share by 10 to 60% of itself, and typically moves a centre by 0.1 eV, or by 0.3 for an early metal's d and 0.7 for a metal's p."}, "notes": ["Our DFT code projects the states on free atoms' orbitals, made orthogonal by Löwdin's method, and our own script averages over energy, so counts and shares are approximate.", "A shell's centre is the mean energy of the middle 80% of its filled states, over all its element's atoms, and its marks are the means around their 10% and 90% points. Its count includes its share of the bonds, so a formally empty shell has one too.", "Energies are from the Fermi level, and states are counted down to −12 eV, or −17 for La 5d, Sb 5s, Sb 5p, As 4s and As 4p. A shell may have gaps between its marks, so its centre is a mean and needn't be a level. Weight in a distant band can pull a mark far out, and the centre too.", "Densities of states are of both spins, and are converged to about 5%, except beside narrow peaks and in dips. Those at the Fermi level are averaged over about 0.1 eV, so beside a steep edge they take in its tail.", "The rest of the states lies in shells that aren't named, such as most elements' outer s, or in no orbital, as between the atoms. Most metals' empty p shells aren't projected on, so their neighbours' counts and shares take in part of that weight.", "The d shell of La is wide enough to take in part of the neighbours' states, so its weight in the filled states and at the Fermi level can be too high.", "The f shell of La is empty in the free atom, so its count is mixed in from other states, and its weight in the filled states and at the Fermi level depends much on the projection.", "These states are calculated without spin–orbit coupling, which would split Sb 5p."], "values": {"filled_shells": {"La 5d": {"electrons_per_atom": 2.1, "centre_eV": -2.58, "lower_mark_eV": null, "upper_mark_eV": -0.4}, "La 4f": {"electrons_per_atom": 0.2, "centre_eV": -1.8, "lower_mark_eV": -4.9, "upper_mark_eV": -0.2}, "Rh 4d": {"electrons_per_atom": 8.5, "centre_eV": -2.91, "lower_mark_eV": -5.0, "upper_mark_eV": -1.2}, "Pd 4d": {"electrons_per_atom": 9.3, "centre_eV": -3.1, "lower_mark_eV": -4.8, "upper_mark_eV": -1.3}, "Sb 5s": {"electrons_per_atom": 1.5, "centre_eV": -10.24, "lower_mark_eV": -12.1, "upper_mark_eV": -4.4}, "Sb 5p": {"electrons_per_atom": 3.2, "centre_eV": -4.12, "lower_mark_eV": null, "upper_mark_eV": -1.0}, "As 4s": {"electrons_per_atom": 1.6, "centre_eV": -11.52, "lower_mark_eV": -11.8, "upper_mark_eV": -7.3}, "As 4p": {"electrons_per_atom": 3.6, "centre_eV": -3.62, "lower_mark_eV": -5.3, "upper_mark_eV": -0.6}}, "states_at_the_fermi_level_per_eV_per_atom": 0.39, "mean_states_per_eV_per_atom_in_ranges_from_the_fermi_level": {"−1.5 to 0 eV": 0.66, "−0.3 to 0 eV": 0.49, "0 to 0.3 eV": 0.39, "0 to 1.5 eV": 0.36}, "shares_at_the_fermi_level_percent": {"As 4p": 21, "Rh 4d": 20, "La 5d": 16, "Pd 4d": 14, "Sb 5p": 12, "La 4f": 5, "Sb 5s": 3, "As 4s": 1, "the rest": 7}, "states_at_the_fermi_level_per_eV_per_atom_of_its_element": {"La 5d": 0.31, "La 4f": 0.1, "Rh 4d": 0.4, "Pd 4d": 0.27, "Sb 5s": 0.066, "Sb 5p": 0.23, "As 4s": 0.026, "As 4p": 0.4}}, "structure": {"origin_choice": 2, "cell": {"a": 4.492, "c": 10.263}, "sites": [["La", "2c", 0.25, 0.25, 0.2305], ["Rh", "2c", 0.25, 0.25, 0.631], ["Pd", "2a", 0.75, 0.25, 0], ["Sb", "2b", 0.75, 0.25, 0.5], ["As", "2c", 0.25, 0.25, 0.8675]], "relaxed_in": "r²SCAN", "starting_structure": "a calculated one from the Open Quantum Materials Database"}, "ground_state": {"method": "r²SCAN", "program": "our DFT code", "energy_above_hull_meV_per_atom": 60, "magnetic_order": "none"}, "notes_on_the_results": {"notes": ["Part of La 5d lies far down, among the s bands, which pull its lower mark down to −7.9 eV, so that isn't given as a value.", "Part of Sb 5p lies far down, among the s bands, which pull its lower mark down to −7.1 eV, so that isn't given as a value.", "Within 1.5 eV of the Fermi level the density of states, per eV and atom and averaged over about 0.1 eV, is highest (0.92) at −0.95 eV. Within 1.5 eV of the Fermi level it is lowest (0.30) at +0.70 eV."]}, "run_times": {"this_property": ["Our DFT code, r²SCAN single point with density of states (10 atoms, 256 k-points, 1,575-point k-mesh for the density of states): 34 s on 16 vCPUs (Intel Xeon)."]}}